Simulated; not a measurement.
{"formula": "Rh3Zn2In2", "space_group": "C2/m", "property": "orbital make-up of the electronic states", "method": {"name": "r²SCAN, with Löwdin's projections of the states", "program": "our DFT code", "known_error": "In our tests on 61 crystals, our DFT code and VASP agreed within 0.05 eV on a centre and 1 point on a share nine times in ten, but another choice of orbitals often changes a share by 10 to 60% of itself, and typically moves a centre by 0.1 eV, or by 0.3 for an early metal's d and 0.7 for a metal's p."}, "notes": ["Our DFT code projects the states on free atoms' orbitals, made orthogonal by Löwdin's method, and our own script averages over energy, so counts and shares are approximate.", "A shell's centre is the mean energy of the middle 80% of its filled states, over all its element's atoms, and its marks are the means around their 10% and 90% points. Its count includes its share of the bonds, so a formally empty shell has one too.", "In our tests against measurement (in arXiv:1505.05245 and arXiv:2007.11150), r²SCAN put the d states of Zn and Cd 1.6 to 3.2 eV too high.", "Energies are from the Fermi level, and states are counted down to −12 eV, or −17 for Zn 3d, In 5s and In 5p. A shell may have gaps between its marks, so its centre is a mean and needn't be a level. Weight in a distant band can pull a mark far out, and the centre too.", "Densities of states are of both spins, and are converged to about 5%, except beside narrow peaks and in dips. Those at the Fermi level are averaged over about 0.1 eV, so beside a steep edge they take in its tail.", "The rest of the states lies in shells that aren't named, such as most elements' outer s, or in no orbital, as between the atoms. Most metals' empty p shells aren't projected on, so their neighbours' counts and shares take in part of that weight.", "These states are calculated without spin–orbit coupling, which would split In 5p."], "structure": {"cell": {"a": 7.714, "b": 4.449, "c": 7.537, "beta": 120.19}, "sites": [["Rh", "2a", 0, 0, 0], ["Rh", "4i", 0.4713, 0, 0.2732], ["Zn", "4i", 0.1962, 0, 0.3932], ["In", "4i", 0.2533, 0, 0.8421]], "relaxed_in": "r²SCAN", "starting_structure": "a calculated one from the Alexandria database"}, "values": {"filled_shells": {"Rh 4d": {"electrons_per_atom": 8.6, "centre_eV": -2.04, "lower_mark_eV": -4.2, "upper_mark_eV": -0.7}, "Zn 3d": {"electrons_per_atom": 10.0, "centre_eV": -7.05, "lower_mark_eV": -7.4, "upper_mark_eV": -6.5}, "In 5s": {"electrons_per_atom": 1.1, "centre_eV": -6.32, "lower_mark_eV": -8.5, "upper_mark_eV": -2.6}, "In 5p": {"electrons_per_atom": 2.2, "centre_eV": -3.66, "lower_mark_eV": -7.1, "upper_mark_eV": -0.9}}, "states_at_the_fermi_level_per_eV_per_atom": 0.42, "mean_states_per_eV_per_atom_in_ranges_from_the_fermi_level": {"−1.5 to 0 eV": 1.04, "−0.3 to 0 eV": 0.53, "0 to 0.3 eV": 0.34, "0 to 1.5 eV": 0.3}, "shares_at_the_fermi_level_percent": {"Rh 4d": 53, "In 5p": 21, "In 5s": 5, "Zn 3d": 1, "the rest": 20}, "states_at_the_fermi_level_per_eV_per_atom_of_its_element": {"Rh 4d": 0.53, "Zn 3d": 0.016, "In 5s": 0.072, "In 5p": 0.3}}, "ground_state": {"method": "r²SCAN", "program": "our DFT code", "energy_above_hull_meV_per_atom": 102, "magnetic_order": "none"}, "notes_on_the_results": {"notes": ["Within 1.5 eV of the Fermi level the density of states, per eV and atom and averaged over about 0.1 eV, is highest (1.73) at −1.45 eV. Within 1.5 eV of the Fermi level it is lowest (0.22) at +0.65 eV."]}, "run_times": {"this_property": ["Our DFT code, r²SCAN single point with density of states (7 atoms, 10×10×10 k-mesh, 18×18×18 k-mesh for the density of states): 50 s on 16 vCPUs (AMD EPYC)."]}}